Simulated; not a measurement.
{"property": "binding energies and charge levels of a defect pair", "host": "silicon", "formula": "Si", "space_group": "Fd-3m", "defect": "Al on a site of Si next to N on a site of Si", "symbol": "Al_Si–N_Si", "method": "The defects' values and the gaps are calculated by DFT, and not measured. The main ones are the hybrid HSE06's, with r²SCAN's beside them where those were obtained. The program is the DFT code, a plane-wave PAW code, at 420 eV, with one mean-value k-point in each supercell. In every functional the cell is held at r²SCAN's lattice, and the host's sites and the distances between them are r²SCAN's. At each charge r²SCAN relaxed many starts in the small cell (sites, bonds made or broken, spins and random moves), and the best of those in the main cell. HSE06 then relaxed the best few at the charges that might be stable, with further starts where a carrier might settle on one atom. In the main cell the lowest states' energies add r²SCAN's change from that k-point to a 2×2×2 mesh. Charged cells have Kumagai and Oba's correction (Phys. Rev. B 89, 195205), by our own code, with the static permittivity. Band edges are the perfect crystal's in the same functional, a hybrid's from a coarse mesh plus r²SCAN's change to a fine one, and they aren't shifted to the measured gap. As a check of the size, r²SCAN's lowest structures were relaxed again in the large cell. There is no spin–orbit coupling, dispersion term or vibrational energy. Each run's spin is collinear and fixed. Open shells with no net spin were tried only on dangling bonds in a covalent crystal, or where some moments had turned over by themselves. Holes on separate anions were mostly tried only with parallel spins, so their net spin is undecided.", "known_error": "Against 60 measured levels of pairs, most of them in Si and none a deep one in an oxide, this method's HSE06 missed by 0.09 eV on average and by at most 0.42, so close levels or spins may be in the wrong order, and 14 of the 60 came out metastable or at or beyond a band's edge. Against 18 measured binding energies HSE06 missed by 0.21 eV on average and by at most 0.74, nearly always binding too strongly. Other functionals' values weren't checked against measurements. Levels in wide-gap oxides and nitrides are probably less sure, since they move with the share of exact exchange. The large cell moved about 95% of r²SCAN's levels and bindings by 0.09 eV or less, though it tends to move a layered host's further. Searching 61 defects again, with three times the random moves, found a lower state in HSE06 for 5 of them, by 0.2 to 0.5 eV, and at 7 of 183 stable charges.", "definitions": "The two parts are nearest neighbours of their kinds of site, and an interstitial lies beside its partner or on an atom beside it. A binding energy is the separate parts' energy less the pair's, so it's positive where they attract. At a fixed charge the parts share it in the cheapest way that their counted states allow, which may leave a hole (h⁺) or an electron (e⁻) to the crystal. At a given Fermi level each has its own stable charge, and electrons come and go at that level. A neutral defect is the lowest of its neutral state and its charged ones with their carriers given to the crystal, at the band's edge or self-trapped. Each charge has the lowest sites, shape and spin that were found for it, so a level may join states on unlike sites. Levels are thermodynamic. Stable charges, structures and unlabelled values are HSE06's. A level at or just beyond an edge is of a localised state, and may lie inside the real gap, above all where HSE06's is too narrow. Another functional's values are for the same charges, from its own valence band, and may lie outside its own gap. They're left out where no such state was obtained in it, or its lowest isn't counted. A state isn't counted if a carrier has over 30% of its weight spread on the far half of the atoms, so shallow, hydrogen-like levels are missing, and such a donor or acceptor shows as charged across the gap. Nor is one in which the host breaks down at an extreme charge, by joining its anions with more holes than the parts bring or by further atoms leaving their sites, though most that have a milder charge's shape do count, as do most pairs with v_O at +2. Such states weren't searched in full. A state's energy is its cell's less the perfect cell's, with its electrons exchanged at the valence band's top and no reservoir for its atoms. Its nearest atoms are in Å from its middle. An atom's moment is the spin in its share of the cell, which can be a neighbour's dangling bond's. A small v is a vacancy.", "notes_with_values_in_HSE06_unless_they_name_another_method": [], "band_gap_eV": {"HSE06": 1.14, "r2SCAN": 0.77}, "binding_energies": {"at_fixed_charge": [{"reaction": "Al_Si(-1) + N_Si(+1) → Al_Si–N_Si(0)", "binding_eV": {"HSE06": 1.6, "r2SCAN": 1.58, "r2SCAN_in_the_large_cell": 1.57}}, {"reaction": "Al_Si(-1) + N_Si(0) → Al_Si–N_Si(-1)", "binding_eV": {"HSE06": 0.99, "r2SCAN": 1.02, "r2SCAN_in_the_large_cell": 1.01}}], "by_fermi_level_in_HSE06": [{"fermi_level": "the valence band's top", "reaction": "Al_Si(-1) + N_Si(+1) → Al_Si–N_Si(0)", "binding_eV": {"HSE06": 1.6}}, {"fermi_level": "mid-gap", "reaction": "Al_Si(-1) + N_Si(0) → Al_Si–N_Si(0) + e⁻", "binding_eV": {"HSE06": 1.49}}, {"fermi_level": "the conduction band's bottom", "reaction": "Al_Si(-1) + N_Si(-1) → Al_Si–N_Si(-1) + e⁻", "binding_eV": {"HSE06": 0.77}}], "between_neutral_defects_in_HSE06": {"binding_eV": {"HSE06": 2.06}, "with_their_carriers_in_the_crystal": ["Al_Si(-1)"]}, "further_apart_in_r2SCAN": {"charge": 0, "about": "Some pairings beyond nearest neighbours, on the nearest pair's kinds of site, each relaxed once at its spin, with no search. A negative energy means that it's bound more strongly.", "pairings": [{"sites_apart_Å": 3.85, "energy_above_the_nearest_pair_eV": {"r2SCAN": 1.17}}, {"sites_apart_Å": 4.52, "energy_above_the_nearest_pair_eV": {"r2SCAN": 1.37}}, {"sites_apart_Å": 5.45, "energy_above_the_nearest_pair_eV": {"r2SCAN": 1.37}}]}}, "stable_charges_in_HSE06": [0, -1], "charge_transition_levels": [{"transition": "(0/-1)", "above_valence_band_eV": {"HSE06": 1.07, "r2SCAN": 0.73, "r2SCAN_in_the_large_cell": 0.73}, "below_conduction_band_in_HSE06_eV": 0.07}], "levels_at_or_just_beyond_an_edge_in_HSE06": [{"transition": "(-1/-2)", "above_valence_band_eV": {"HSE06": 1.19, "r2SCAN": 0.95, "r2SCAN_in_the_large_cell": 0.94}, "below_conduction_band_in_HSE06_eV": -0.05}], "parts_alone": {"Al_Si": {"stable_charges_in_HSE06": [-1], "charge_transition_levels": []}, "N_Si": {"stable_charges_in_HSE06": [1, 0, -1], "charge_transition_levels": [{"transition": "(+1/0)", "above_valence_band_eV": {"HSE06": 0.47, "r2SCAN": 0.17, "r2SCAN_in_the_large_cell": 0.17}, "below_conduction_band_in_HSE06_eV": 0.68}, {"transition": "(0/-1)", "above_valence_band_eV": {"HSE06": 0.93, "r2SCAN": 0.68, "r2SCAN_in_the_large_cell": 0.67}, "below_conduction_band_in_HSE06_eV": 0.22}]}}, "states": [{"method": "HSE06, with r²SCAN's change to the finer mesh in its energy", "charge": 0, "stable_for_fermi_levels_eV": [0.0, 1.07], "net_spin_μB": 0, "structure": "One Al lies 0.39 Å from a 4-fold site of Si, with 1 N at 2.12 Å and 3 Si at 2.47 Å. One N lies on a 4-fold site of Si, with 3 Si at 1.96 Å and 1 Al at 2.12 Å. Those two atoms are 2.12 Å apart.", "energy_eV": {"HSE06": 351.959}, "of_which_Kumagai_Oba_correction_eV": 0, "nearest_atoms": ["Al -0.61 0.61 0.61", "N 0.61 -0.61 -0.61", "Si 1.70 -1.70 0.60", "Si -0.60 -1.70 -1.70", "Si 1.70 0.60 -1.70", "Si 0.56 2.15 2.15", "Si -2.15 2.15 -0.56", "Si -2.15 -0.56 2.15"]}, {"method": "HSE06, with r²SCAN's change to the finer mesh in its energy", "charge": -1, "stable_for_fermi_levels_eV": [1.07, 1.14], "net_spin_μB": 1, "structure": "One N lies 0.55 Å from a 4-fold site of Si, with 2 Si at 1.79 Å and 1 Al at 1.94 Å. One Al lies 0.48 Å from a 4-fold site of Si, with 1 N at 1.94 Å and 5 Si at 2.45 to 3.16 Å. Those two atoms are 1.94 Å apart. Its largest moments, in μB, are 0.53 on Si and 0.10 on N.", "energy_eV": {"HSE06": 353.029}, "of_which_Kumagai_Oba_correction_eV": 0.134, "nearest_atoms": ["N -0.72 -0.46 -0.46", "Al 0.72 0.46 0.46", "Si -1.55 0.50 -1.73", "Si -1.55 -1.73 0.50", "Si -0.31 2.03 2.03", "Si 2.36 -0.71 1.95", "Si 2.36 1.95 -0.70", "Si 1.19 -2.12 -2.11"], "next_state_found": {"method": "HSE06, with r²SCAN's change to the finer mesh in its energy", "higher_by_eV": {"HSE06": 0.1}, "net_spin_μB": 1, "structure": "One Al lies 0.43 Å from a 4-fold site of Si, with 1 N at 2.08 Å and 3 Si at 2.47 to 2.48 Å. One N lies on a 4-fold site of Si, with 3 Si at 1.95 to 1.98 Å and 1 Al at 2.08 Å. Those two atoms are 2.08 Å apart. Its largest moments, in μB, are 0.10 on Si and 0.10 on Si."}}, {"method": "HSE06, with r²SCAN's change to the finer mesh in its energy", "charge": -2, "stable_for_fermi_levels_eV": null, "net_spin_μB": 0, "structure": "One N lies 0.81 Å from a 4-fold site of Si, with 2 Si at 1.76 to 1.77 Å and 1 Al at 1.92 Å. One Al lies 0.55 Å from a 4-fold site of Si, with 1 N at 1.92 Å and 5 Si at 2.48 to 3.14 Å. Those two atoms are 1.92 Å apart.", "energy_eV": {"HSE06": 354.222}, "of_which_Kumagai_Oba_correction_eV": 0.46}], "search": {"charges_tried": [-4, -3, -2, -1, 0, 1, 2], "r2SCAN_relaxations_in_the_small_cell": 288, "r2SCAN_relaxations_in_the_main_cell": 22, "HSE06_relaxations": 7}, "host_crystal": {"lattice": "relaxed in r²SCAN", "primitive_cell_Å": ["0.0000 2.7221 -2.7221", "-2.7221 -2.7221 0.0000", "0.0000 2.7221 2.7221"], "atoms_Å": ["Si -2.0415 0.6805 -2.0416", "Si -0.6805 2.0416 2.0416"], "static_permittivity_in_r2SCAN_xx_yy_zz": [11.7, 11.7, 11.7], "supercells": {"small": {"atoms": 64, "nearest_image_Å": 10.9}, "main": {"atoms": 216, "nearest_image_Å": 16.3, "matrix": [[-3, -6, -3], [-3, 0, 3], [-3, 0, -3]], "k_point": [0.23, -0.23, -0.25]}, "large": {"atoms": 512, "nearest_image_Å": 21.8}}}, "run_times": ["search of many r²SCAN relaxations, four at a time, in the small cell, 11 runs (64 atoms): 233 to 906 s each on 16 vCPUs (AMD EPYC, Intel Xeon).", "r²SCAN relaxation, in the main cell, 26 runs: 70 to 266 s each on 8 vCPUs (AMD EPYC, Intel Xeon).", "HSE06 band edges, in the primitive cell (2 atoms): 7 s on 32 vCPUs (AMD EPYC).", "r²SCAN band edges, in the primitive cell, 2 runs (2 atoms): 6 to 14 s each on 32 vCPUs (AMD EPYC).", "HSE06 relaxation, in the main cell, 8 runs: 7 to 25 s each on one H100.", "r²SCAN single point, in the main cell on 2×2×2 k-points, 15 runs: 87 to 294 s each on 16 vCPUs (AMD EPYC).", "r²SCAN single point, in the main cell, 4 runs: 48 to 211 s each on 8 vCPUs (AMD EPYC, Intel Xeon).", "r²SCAN relaxation, in the large cell: 113 s on 32 vCPUs (AMD EPYC).", "r²SCAN relaxation, in the large cell, 3 runs: 10 to 18 s each on one H100."]}